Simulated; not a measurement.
{"formula": "Zr2TiO6", "space_group": "P4_2/mnm", "property": "dielectric response", "method": {"name": "r²SCAN perturbation theory, at 0 K", "program": "dft", "known_error": "In our tests against measurements, in r²SCAN, electronic permittivities over 5, in transition metals' compounds, were typically 16% too high (12 crystals), and static ones over 40 were from 6 to 130% too high, the largest worst (8, mostly measured at room temperature)."}, "notes": ["The indices and the reflectance, at normal incidence, hold well below the gap and above the vibrations, and the polarisability is by Clausius and Mossotti's relation. A single permittivity is a mean over directions, and the single index and the reflectance follow from the mean electronic permittivity. The principal indices are listed lowest first, and the birefringence is their spread.", "Tensors have x along a and y in the plane of a and b, and a Born tensor is that of the atom at its site's listed position, with a row for each direction of the field. An element's sites are numbered in the structure's order.", "The listed frequencies are harmonic, at Γ and transverse, with each degenerate set given once. Stability away from Γ wasn't calculated.", "The remaining notes are on the crystal's structure and ground state.", "The gap in r²SCAN is typically 20 to 30% too narrow, by our tests."], "values": {"static_permittivity": 78.3, "electronic_permittivity": 5.34, "ionic_permittivity": 73.0, "refractive_index": 2.31, "principal_refractive_indices": [2.265, 2.265, 2.402], "birefringence": 0.138, "reflectance_below_the_gap": 0.157, "electronic_polarisability_Å3_per_formula_unit": 15.3, "static_permittivity_tensor": [[87.4, 0, 0], [0, 87.4, 0], [0, 0, 60.1]], "electronic_permittivity_tensor": [[5.13, 0, 0], [0, 5.13, 0], [0, 0, 5.77]], "born_charges_e": [{"site": "Zr", "mean": 6.0, "tensor": [[5.7, 0.72, 0], [0.72, 5.7, 0], [0, 0, 6.62]]}, {"site": "Ti", "mean": 6.16, "tensor": [[5.85, 0.78, 0], [0.78, 5.85, 0], [0, 0, 6.8]]}, {"site": "O1", "mean": -3.04, "tensor": [[-3.01, -1.68, 0], [-1.68, -3.01, 0], [0, 0, -3.1]]}, {"site": "O2", "mean": -3.03, "tensor": [[-2.81, -1.45, -0.22], [-1.45, -2.81, -0.22], [-0.2, -0.2, -3.46]]}], "infrared_active_frequencies_cm-1": [69, 169, 225, 262, 269, 328, 358, 376, 446, 478, 505, 725], "permittivity_that_each_adds": [17.5, 32.6, 18.0, 1.92, 0.32, 0.04, 0.13, 0.27, 1.85, 0.35, 0.01, 0.0], "other_optical_frequencies_cm-1": [78, 117, 126, 190, 207, 218, 276, 285, 300, 317, 330, 367, 395, 396, 404, 443, 470, 475, 519, 591, 605, 682, 711, 727, 790], "highest_polar_longitudinal_frequency_cm-1": 761}, "structure": {"cell": {"a": 4.776, "c": 9.473}, "sites": [["Zr", "4e", 0, 0, 0.3327], ["Ti", "2a", 0, 0, 0], ["O", "4f", 0.2951, 0.2951, 0], ["O", "8j", 0.3099, 0.3099, 0.3425]], "relaxed_in": "r²SCAN", "starting_structure": "a calculated one from the Alexandria database"}, "ground_state": {"method": "r²SCAN", "program": "dft", "energy_above_hull_meV_per_atom": 66, "magnetic_order": "none"}, "notes_on_the_results": {"notes": ["Of the 73.0 that the ions add to the mean permittivity, 32.6 comes from the vibration at 169 cm⁻¹ (kinetic energy 69% O and 22% Zr), 18.0 from that at 225 cm⁻¹ (71% O and 22% Zr) and 17.5 from that at 69 cm⁻¹ (50% Ti and 45% Zr). The polar vibrations' mean frequency, weighted by what each adds and taken over inverse squares, is 118 cm⁻¹.", "The lowest optical vibration's kinetic energy is 50% Ti and 45% Zr, and the highest one's 100% O.", "The structure's symmetry forbids piezoelectricity."]}, "run_times": {"this_property": ["r²SCAN DFPT Γ-point phonons, permittivity and Born charges with their ground state (18 atoms, 75 k-points, further k-points of its own for the field's response): 43 s on 16 vCPUs (Intel Xeon).", "r²SCAN DFPT Γ-point phonons with their ground state (18 atoms, 192 k-points): 94 s on 16 vCPUs (Intel Xeon).", "Together these used 37 vCPU-minutes."]}}